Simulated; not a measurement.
{"formula": "Fe2Se3S", "space_group": "Pm", "property": "surface energy and band edges", "of": {"face": "(0 0 1)", "terminations": ["S, with Fe at 0.71 Å beneath it as cut", "Se, with Fe at 0.71 Å and Se at 1.48 Å beneath it as cut"]}, "method": {"name": "r²SCAN on a slab, with HSE06 for the band edges that are marked so", "program": "dft", "known_error": "In our tests on ten faces, ionisation energies were on average 0.4 eV off in HSE06 and 0.8 in r²SCAN, and up to 1.1 and 1.7 too low (MgO), and seven faces' affinities 0.3 and 0.4 eV off on average, and up to 0.9 and 1.2; the surface energy is untested."}, "notes": ["The slab has no spin, so any moment that Fe would take up at the face is left out.", "The band edges given are the crystal's own.", "The surface stress is rough: in our test on one face of a metal, it went from 0.8 to 1.9 N/m with the mesh and the thickness.", "The cut breaks 6.0 Fe–S (2.26 Å) and 6.0 Fe–Se (2.33 Å) bonds per nm², for the two new faces together.", "The slab's two sides differ, so its energy and stress are their means, and any pair of numbers is in the order of the terminations.", "The slab is bare and stoichiometric. A learned potential (PET-OMat) chose its cut and starting positions, from which r²SCAN relaxed it, with its middle held. A reconstruction may have been missed."], "caution": "Some of these results are doubtful; see the notes after them.", "structure": {"cell": {"a": 4.704, "b": 3.534, "c": 5.674, "beta": 91.01}, "sites": [["Fe", "1a", 0, 0, 0], ["Fe", "1b", 0.4848, 0.5, 0.4875], ["Se", "1a", 0.2013, 0, 0.6242], ["Se", "1a", 0.7759, 0, 0.3632], ["Se", "1b", 0.6998, 0.5, 0.869], ["S", "1b", 0.2789, 0.5, 0.1254]], "relaxed_in": "r²SCAN", "starting_structure": "a calculated one from the Open Quantum Materials Database", "slab": {"atoms": 24, "thickness_A": 22.7, "surface_cell": {"a": 3.53, "b": 4.7, "gamma": 90.0}}}, "values": {"mean_surface_energy_J_per_m2": 1.19, "ionisation_energy_eV": [5.08, 5.02], "electron_affinity_eV": [4.26, 4.2], "ionisation_energy_hse06_eV": [5.47, 5.26], "electron_affinity_hse06_eV": [3.86, 3.66], "work_function_eV": [5.05, 4.99], "mean_tensile_surface_stress_averaged_over_directions_N_per_m": 0.3, "outer_atoms_move_out_from_slab_middle_A": [{"S": -0.09}, {"Se": 0.08}]}, "ground_state": {"method": "r²SCAN", "program": "dft", "energy_above_hull_meV_per_atom": 38, "magnetic_order": "none"}, "notes_on_the_results": {"notes": ["The slab has next to no gap, because its faces have states of their own or charge passes between them. Moments or a larger reconstruction could open a gap and lower the energy.", "The band edges in HSE06 rest on its gap for the crystal, of 1.61 eV. If this gap lies between the filled and the empty d levels of Fe, HSE06 may overstate it, since in pyrite it sets such levels over 1 eV farther apart than GW does (Zhang and Jiang, 2021, Front. Chem. 9, 747972).", "HSE06 was run on a mesh that is coarse for a slab with no gap, so its band edges are less sure.", "Another cut of this face gives 1.12 J/m², as the mean of its two sides.", "The remaining notes are on the crystal's structure and ground state.", "At its size, the gap in r²SCAN is typically 20 to 40% too narrow, by our tests, and can be under half the real one."]}, "run_times": {"this_property": ["The learned potential PET-OMat, first guess at the structure, which DFT may not use (6 atoms): 8 s on 4 vCPUs (AMD EPYC).", "The learned potential PET-OMat, screening and relaxations of candidate slabs, 4 runs (at most 128 atoms): from 37 s (1 face) to 3.4 min (13 faces) on 16 vCPUs (AMD EPYC), summing to 5.8 min.", "r²SCAN single point, 16 runs: from 16 s (24 atoms, 48 k-points, cell with vacuum) to 2.2 min (42 atoms, 25 k-points, cell with vacuum) on 16 vCPUs, summing to 12 min.", "r²SCAN single point, 10 runs: from 14 s (6 atoms, 288 k-points) to 47 s (18 atoms, 48 k-points, cell with vacuum) on 4 vCPUs, summing to 5.6 min.", "r²SCAN relaxation in a fixed cell, 12 runs (cell with vacuum): from 18 s (18 atoms, 35 k-points, 7 steps) to 62 s (30 atoms, 77 k-points, 5 steps) on 16 vCPUs (AMD EPYC), summing to 6.6 min.", "r²SCAN single point with band energies, 3 runs (cell with vacuum): from 35 s (24 atoms, 48 k-points, bands at 37 k-points) to 96 s (42 atoms, 25 k-points, bands at 38 k-points) on 16 vCPUs (AMD EPYC), summing to 2.8 min.", "r²SCAN single point with band energies, 2 runs (6 atoms, bands at 1 k-point): 11 s (160 k-points) and 16 s (192 k-points) on 4 vCPUs (Intel Xeon).", "HSE06 single point with band energies (6 atoms, 160 k-points, bands at 9 k-points): 20 s on 16 vCPUs (AMD EPYC).", "HSE06 single point, 5 runs (cell with vacuum): from 38 s (18 atoms, 20 k-points) to 2.2 min (18 atoms, 24 k-points) on 16 vCPUs (AMD EPYC), summing to 6.4 min.", "Together these used 9.4 vCPU-hours.", "These runs were for 5 cuts of its faces together."]}}